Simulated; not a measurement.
{"formula": "Sn4Se3S", "space_group": "Pmn2_1", "property": "orbital make-up of the electronic states", "method": {"name": "r²SCAN+rVV10, with Löwdin's projections of the states", "program": "our DFT code", "known_error": "In our tests on 61 crystals, our DFT code and VASP agreed within 0.05 eV on a centre and 1 point on a share nine times in ten, but another choice of orbitals often changes a share by 10 to 60% of itself, and typically moves a centre by 0.1 eV, or by 0.3 for an early metal's d and 0.7 for a metal's p."}, "notes": ["Our DFT code projects the states on free atoms' orbitals, made orthogonal by Löwdin's method, and our own script averages over energy, so counts and shares are approximate.", "A shell's centre is the mean energy of the middle 80% of its filled states, over all its element's atoms, and its marks are the means around their 10% and 90% points. Its count includes its share of the bonds, so a formally empty shell has one too.", "Energies are from the valence-band top, and states are counted down to −17 eV. A shell may have gaps between its marks, so its centre is a mean and needn't be a level. Weight in a distant band can pull a mark far out, and the centre too.", "The shares of the highest filled and the lowest empty state are means over any states that are degenerate with them. Those within 0.3 eV can differ, since a flatter band nearby can outweigh that state.", "The rest of the states lies in shells that aren't named, such as most elements' outer s, or in no orbital, as between the atoms.", "These states are calculated without spin–orbit coupling, which would split Se 4p and Sn 5p."], "caution": "The crystal's structure or ground state is in some doubt; see the notes after the results.", "values": {"filled_shells": {"Sn 5s": {"electrons_per_atom": 1.9, "centre_eV": -6.09, "lower_mark_eV": -9.1, "upper_mark_eV": -1.1}, "Sn 5p": {"electrons_per_atom": 1.7, "centre_eV": null, "lower_mark_eV": null, "upper_mark_eV": -1.3}, "Se 4p": {"electrons_per_atom": 4.5, "centre_eV": -3.36, "lower_mark_eV": -6.8, "upper_mark_eV": -1.1}, "S 3p": {"electrons_per_atom": 4.6, "centre_eV": -3.57, "lower_mark_eV": -6.9, "upper_mark_eV": -1.5}}, "shares_within_0.3_eV_of_the_valence_band_top_percent": {"Se 4p": 40, "Sn 5s": 26, "Sn 5p": 20, "S 3p": 8, "the rest": 5}, "shares_within_0.3_eV_of_the_conduction_band_bottom_percent": {"Sn 5p": 70, "Se 4p": 7, "Sn 5s": 4, "S 3p": 2, "the rest": 17}, "shares_of_the_highest_filled_state_percent": {"Se 4p": 48, "Sn 5s": 33, "S 3p": 13, "Sn 5p": 4, "the rest": 2}, "shares_of_the_lowest_empty_state_percent": {"Sn 5p": 69, "Se 4p": 7, "Sn 5s": 3, "S 3p": 2, "the rest": 19}}, "structure": {"cell": {"a": 11.904, "b": 6.055, "c": 6.002}, "sites": [["Sn", "2a", 0, 0.2354, 0], ["Sn", "2a", 0, 0.7714, 0.4816], ["Sn", "4b", 0.2455, 0.7644, 0.0001], ["Se", "2a", 0, 0.2334, 0.5262], ["Se", "4b", 0.2495, 0.7683, 0.5235], ["S", "2a", 0, 0.7989, 0.0332]], "relaxed_in": "r²SCAN+rVV10", "starting_structure": "a calculated one from the Alexandria database"}, "ground_state": {"method": "r²SCAN+rVV10", "program": "our DFT code", "energy_above_hull_meV_per_atom": 56, "magnetic_order": "none"}, "notes_on_the_results": {"notes": ["Part of Sn 5p lies far down, among the s bands, which pull its lower mark down to −12.9 eV, and can pull its centre too, which comes out at −4.44 eV, so neither is given as a value.", "The remaining notes are on the crystal's structure and ground state.", "Another structure of this formula, one from OQMD in space group Pm, lies 53 meV per atom below the crystal.", "In r²SCAN+rVV10, a gap as narrow as this crystal's is often half the real one, or less."]}, "run_times": {"this_property": ["Our DFT code, r²SCAN+rVV10 single point with density of states (16 atoms, 75 k-points, 405-point k-mesh for the density of states): 75 s on 16 vCPUs (AMD EPYC)."]}}